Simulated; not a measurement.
{"reaction": "[Sn(OH)₄(H₂O)₂] + 2 H⁺ + 2 e⁻ ⇌ [Sn(OH)₂(H₂O)] + 3 H₂O", "what": "Reduction of Sn(IV) with only water's ligands, at a net charge of 0, to Sn(II), with a proton for each electron", "about": "An equilibrium in water at 25 °C and infinite dilution, of the sort that decides what wet etches, cleans and polishes dissolve and keep in solution. A complex here has one central atom, and is given in its lowest form found, with whatever number of bound waters that has. Ions and ligands are crossed to fill series, so many of these species would really precipitate, polymerise or react further, or form too slowly to be seen, and none of that is considered.", "series": ["Reduction of M(IV) with only water's ligands, at a net charge of 0, to M(II), with a proton for each electron", "Reduction of Sn(IV) with only water's ligands, at a net charge of q, to Sn(II), with a proton for each electron"], "method": {"solvent": "There are two models of the water, both inside a continuum. The fuller one gives each solute 12 explicit outer waters, beyond any that are bound to its centre. The other has no outer waters. The continuum has no hydrogen bonds, and hydrates small or highly charged ions too weakly, so without outer waters a reaction that neutralises charge is often too favourable by many powers of ten.", "structures": "The learned potential OrbMol-v2, with a cheap continuum and corrections from DFT, searched the number of bound waters, the donors, the protons' places, the shape and the conformation. The lowest forms were then relaxed in B3LYP-D4 by PySCF, in C-PCM water with SMD's radii, with def2-SVP on H to F, def2-TZVP on heavier atoms (less the main groups' f functions), and diffuse functions on N, chalcogens and halogens. They were ranked by their free energy in ωB97M-V, the main method, less 8 kJ/mol for each bound water, which is our estimate of its gain from outer waters. The lowest was given outer waters, as were any close second and any likely form with one or two more bound waters, which may last only among outer ones. The lowest of those was then taken, by that method and the potential's vibrations, or by DFT's own where those were in doubt. It's used in every method. The model with no outer waters uses the form from which that cluster was begun, which needn't be its own lowest. Except under its clusters, a species is described below as it is with no outer waters.", "outer_waters": "The learned potential searched about 250 arrangements of the outer waters on that form, and B3LYP-D4 relaxed the whole of the likeliest cluster in which the solute keeps its protons and ligands. Its vibrations are from one-sided differences of DFT's forces, less the potential's estimate of their anharmonic error. A solute X has the chemical potential of X(H₂O)₁₂, less that of (H₂O)₁₂ at a twelfth of the liquid's concentration. One minimum so stands for the liquid's many arrangements. Bound waters may come off as it relaxes, which leaves more than 12 outer ones, and those further ones are subtracted at water's own chemical potential. The solute's conformation isn't searched again among the waters, so it may keep an inner hydrogen bond that they would really open. A free ligand, or an ion with only water's ligands, usually has the mean of two or three independent searches. Any CCSD(T) value with outer waters is ωB97M-V's, plus what CCSD(T) changes in the reaction without them, in which each proton is for this counted as H₃O⁺ less H₂O. There is none if a species has another form among the waters.", "free_energies": "All methods share the terms for nuclear motion: a rigid rotor with B3LYP-D4's unscaled harmonic vibrations, from differences of its forces, with Grimme's free-rotor entropy for modes under about 100 cm⁻¹. Small imaginary wavenumbers, which waters' nearly free turns often give, count as real. The terms include the spin's multiplicity and the symmetry number, which for a complex and its clusters is that of its donors on the nearest ideal polyhedron, halved if it's chiral and its ligand isn't. A linear complex has the whole molecule's, if that is larger. Other forms, conformers and orbital degeneracy aren't counted. Solutes are at 1 mol/L, and water is the pure liquid.", "energies": "Final energies are single points by PySCF, in the def2-TZVPD basis with density fitting, in SMD's continuum of water at 25 °C, with SMD18's radii for Br and I and at least 2 Å for each metal. Elements past Kr have def2's scalar-relativistic core potentials, and there is no other relativity, no spin–orbit coupling and no counterpoise correction. The second continuum is C-PCM, with 1.2 times the van der Waals radii (1.32 Å for H, and at least 2.4 Å for metals) and no surface tensions. The values in a vacuum are on the same structures. There most ions with two or more negative charges don't bind their last electrons, which only the basis holds in. CCSD(T) is a composite estimate of its basis limit in a vacuum, with ωB97M-V's solvation energy added: Hartree–Fock in quadruple zeta, MP2's correlation extrapolated from triple and quadruple zeta (both by PySCF), and Psi4's DLPNO-CCSD(T) less its local MP2 in triple zeta, with its normal cut-offs, but for a tight one on pairs and looser ones on triples. The bases are jun-cc-pV(n+d)Z for H, B to F and Al to Cl, cc-pwCVnZ for the d block, and aug-cc-pwCVnZ less its highest diffuse shell for the heavier p block, with core potentials from Cu on. The d block's outer cores and the heavier p block's d shells are correlated, and other cores are frozen. On 14 small reactions of ours, the local approximation was 0.014 eV (0.6% of their mean size) from canonical CCSD(T) on average, and at most 0.04 eV (3%), and bound every complex a little too weakly.", "water": "With outer waters, a water molecule's chemical potential is the step from (H₂O)₁₂ to (H₂O)₁₃, by the means of about 16 searches of each. Without them, it's that of one molecule in the continuum, at 55.34 mol/L.", "electrons": "The electron is at the standard hydrogen electrode, with H₂ gas at 1 bar calculated in the same method.", "properties": "Charges, spins and Wiberg's bond orders are of ωB97M-V's orbitals in SMD, in intrinsic atomic orbitals that are built on the free atoms' Hartree–Fock orbitals. The frontier levels are that calculation's too, where the lowest empty one is often a diffuse state, and the dipole is about the centre of mass.", "tests": "Of 464 species that were searched again with twice the starts, 13 came out over 14 kJ/mol lower with outer waters, which is 2.5 powers of ten in a constant, and 13 as much higher. The largest fall was 25 kJ/mol. Of 925 searches of outer waters on ions that had several, 1 ended over 25 kJ/mol above their middle one, or the lower of two. Such a stray is left out, but wouldn't be noticed in a complex with a ligand, which nearly always has only one. In 189 reactions with no outer waters, ωB97M-V/def2-QZVPPD was 2.9 kJ/mol from the main method on average (4.2% of their free energies' mean size). In 189 reactions with no outer waters, ωB97M-V by Psi4 was 0.9 kJ/mol from the main method on average (1.3% of their free energies' mean size).", "runs": "The runs below include those on rival forms, whose warnings needn't apply to the forms that are used."}, "results": [{"model": "with 12 outer waters", "equation": "[Sn(OH)₄(H₂O)₂] + 2 H⁺ + 2 e⁻ ⇌ [Sn(OH)₂(H₂O)] + 3 H₂O", "known_error": "Against 76 potentials that were measured, or follow from measured constants, ωB97M-V's values with 12 outer waters were 0.20 V off on average (34% of their mean size), with a mean error of +0.12. The other methods' average misses were: PBE0-D3(BJ) 0.19, r²SCAN-D4 0.31, CCSD(T) 0.08 (on 12). Between like-charged cases that differ only in the ion or the ligand, the 104 changes were off by 35% of their measured mean size, and 96% of the 83 of 0.2 V or more had the right sign. Within one oxidation state, the 46 changes were off by 14% of their measured mean size, and 100% of the 35 of 0.2 V or more had the right sign. The check of ωB97M-V, whose marks were 0.3 V, 50% and 85%, was passed. For the 4 with this case's charges, the mean error was +0.08. For the 4 with this ion, the mean error was −0.08. For the 47 with only water's ligands, the mean error was +0.14, with a standard deviation of 0.27.", "scatter": "Independent searches of one solute's outer waters scatter by about 6 kJ/mol, which here is a standard deviation of about 0.03 in the value.", "standard potential against the hydrogen electrode, in V": {"ωB97M-V": 0.05, "PBE0-D3(BJ)": 0.19, "r²SCAN-D4": 0.0, "CCSD(T)": 0.04}, "agreement": "The 4 methods agree in sign, and span 0.19. They share the structures and the model of the water, whose errors aren't in that spread."}, {"model": "with no outer waters", "equation": "[Sn(OH)₄(H₂O)₂] + 2 H⁺ + 2 e⁻ ⇌ [Sn(OH)₂(H₂O)] + 3 H₂O", "known_error": "Against 76 potentials that were measured, or follow from measured constants, ωB97M-V's values with no outer waters were 0.47 V off on average (83% of their mean size), with a mean error of +0.43. The other methods' average misses were: PBE0-D3(BJ) 0.36, r²SCAN-D4 0.27, LC-ωPBE-D3(BJ) 0.44, CCSD(T) 0.29 (on 12). Between like-charged cases that differ only in the ion or the ligand, the 104 changes were off by 29% of their measured mean size, and 99% of the 83 of 0.2 V or more had the right sign. Within one oxidation state, the 46 changes were off by 18% of their measured mean size, and 100% of the 35 of 0.2 V or more had the right sign. The check of ωB97M-V, whose marks were 0.3 V, 50% and 85%, was missed. For the 4 with this case's charges, the mean error was +0.25. For the 4 with this ion, the mean error was +0.70. For the 47 with only water's ligands, the mean error was +0.43, with a standard deviation of 0.37.", "standard potential against the hydrogen electrode, in V": {"ωB97M-V": 0.31, "PBE0-D3(BJ)": 0.38, "r²SCAN-D4": 0.21, "LC-ωPBE-D3(BJ)": 0.24, "CCSD(T)": 0.3}, "agreement": "The 5 methods agree in sign, and span 0.17, or 55% of ωB97M-V's value. They share the structures and the model of the water, whose errors aren't in that spread.", "in_another_continuum": {"ωB97M-V in C-PCM": 0.29}}], "change_per_unit_of_pH_V": -0.059, "free_energy's_parts_kJ_per_mol, with H₂ as the reductant": {"ωB97M-V energy in a vacuum": 23.6, "ωB97M-V SMD solvation": -49.1, "B3LYP-D4 nuclear motion, with spin and symmetry": -34.0, "total with no outer waters": -59.5, "ωB97M-V change to the model with outer waters": 49.9, "total with 12 outer waters": -9.6}, "species": [{"species": "[Sn(OH)₄(H₂O)₂]", "spin": "singlet", "coordination_number": 6, "shape": "distorted octahedral", "opposite_each_other": ["H₂O and OH", "H₂O and OH", "OH and OH"], "bonds_to_the_centre": [{"donor": "OH", "B3LYP-D4_lengths_Å": [2.021, 2.025, 2.031, 2.033], "ωB97M-V_bond_orders": [0.61, 0.6, 0.59, 0.59]}, {"donor": "H₂O", "B3LYP-D4_lengths_Å": [2.294, 2.31], "ωB97M-V_bond_orders": [0.26, 0.26]}], "ωB97M-V_charges_e": {"Sn": 1.96, "OH, on average": -0.58, "H₂O, on average": 0.17}, "most_positive_proton": {"on": "O", "ωB97M-V_charge_e": 0.441, "B3LYP-D4_bond_length_Å": 0.973}, "ωB97M-V_levels_eV": {"highest filled": -10.799, "lowest empty": 0.226}, "ωB97M-V_dipole_D": 6.47, "ωB97M-V_SMD_solvation_energy_kJ_per_mol": -150.7, "CCSD_T1_diagnostic": 0.0139, "B3LYP-D4_zero_point_energy_kJ_per_mol": 263.0, "symmetry_number": 2, "searched": {"relaxations by the learned potential": 264, "constitutions ranked by DFT": 7, "forms that DFT began to relax": 6}, "other_forms": [{"form": "[Sn(OH)₄(H₂O)]", "spin": "singlet", "shape": "trigonal bipyramidal", "donors": {"OH": 4, "H₂O": 1}, "free_energy_above_it_with_no_outer_waters_kJ_per_mol": {"ωB97M-V": 6.1, "PBE0-D3(BJ)": 0.9, "r²SCAN-D4": 8.9, "LC-ωPBE-D3(BJ)": 1.5}}, {"form": "[Sn(OH)₄]", "spin": "singlet", "shape": "tetrahedral", "donors": {"OH": 4}, "free_energy_above_it_with_no_outer_waters_kJ_per_mol": {"ωB97M-V": 16.1, "PBE0-D3(BJ)": 5.6, "r²SCAN-D4": 22.8, "LC-ωPBE-D3(BJ)": 7.2}}], "B3LYP-D4_harmonic_wavenumbers_cm⁻¹": "34i 96 111 120 123 129 140 162 170 180 184 190 196 211 223 266 288 454 490 514 528 546 567 598 665 836 843 871 884 1559 1581 3728 3731 3783 3786 3786 3788 3805 3806", "B3LYP-D4_atoms_Å": "Sn 0.000 0.000 0.000; O 0.455 -1.976 -0.112; O -0.874 0.131 1.831; O -0.348 2.283 -0.061; O 1.876 0.557 0.504; O 0.891 0.398 -2.076; O -1.670 -0.025 -1.146; H -0.285 -2.471 -0.498; H -0.906 -0.745 2.247; H -0.866 2.584 -0.828; H 0.476 2.799 -0.074; H 1.935 0.643 1.469; H 1.827 0.150 -2.167; H 0.424 -0.048 -2.803; H -2.450 -0.055 -0.570", "its_clusters_with_outer_waters": [{"hydrogen_bonds_given_to_the_outer_waters": 7, "hydrogen_bonds_taken_from_them": 8, "ωB97M-V_charge_on_them_e": -0.06, "B3LYP-D4_bonds_to_the_centre_Å": {"OH": [2.044, 2.057, 2.064, 2.069], "H₂O": [2.174, 2.203]}, "ωB97M-V_chemical_potential_less_that_with_no_outer_waters_kJ_per_mol": -13.4}, {"hydrogen_bonds_given_to_the_outer_waters": 8, "hydrogen_bonds_taken_from_them": 7, "ωB97M-V_charge_on_them_e": -0.03, "B3LYP-D4_bonds_to_the_centre_Å": {"OH": [2.028, 2.057, 2.068, 2.069], "H₂O": [2.182, 2.188]}, "ωB97M-V_chemical_potential_less_that_with_no_outer_waters_kJ_per_mol": -26.0}, {"hydrogen_bonds_given_to_the_outer_waters": 7, "hydrogen_bonds_taken_from_them": 8, "ωB97M-V_charge_on_them_e": -0.12, "B3LYP-D4_bonds_to_the_centre_Å": {"OH": [2.037, 2.054, 2.064, 2.07], "H₂O": [2.174, 2.179]}, "ωB97M-V_chemical_potential_less_that_with_no_outer_waters_kJ_per_mol": -25.1}], "the_first_cluster's_B3LYP-D4_atoms_Å": "Sn 0.000 0.000 0.000; O 0.227 -1.986 0.530; O -1.216 0.521 1.584; O -0.169 2.104 -0.629; O 1.720 0.557 0.953; O 1.230 -0.228 -1.779; O -1.560 -0.404 -1.278; H -0.075 -2.562 -0.190; H -1.337 -0.259 2.159; H -0.871 2.230 -1.323; H 0.680 2.495 -1.010; H 1.495 1.140 1.707; H 2.112 -0.698 -1.684; H 0.738 -0.605 -2.568; H -2.400 -0.389 -0.778; O -4.112 -2.199 1.685; H -4.233 -2.916 1.044; H -3.183 -2.298 2.008; O -4.510 2.228 -1.281; H -4.337 1.506 -0.630; H -5.281 1.932 -1.788; O 2.908 -1.920 1.175; H 2.000 -2.243 0.972; H 2.712 -0.963 1.297; O -1.512 -2.215 2.573; H -1.189 -2.751 3.312; H -0.828 -2.285 1.854; O 3.813 1.428 -0.477; H 3.065 1.120 0.104; H 4.021 0.634 -1.001; O 0.438 2.181 2.979; H -0.281 1.623 2.586; H 0.536 1.863 3.889; O -3.751 0.309 0.539; H -4.005 -0.569 0.905; H -2.894 0.519 0.986; O -2.067 1.922 -2.543; H -1.941 0.993 -2.214; H -2.970 2.152 -2.216; O -0.417 -1.122 -3.654; H -0.619 -0.348 -4.231; H -1.062 -1.037 -2.916; O 3.594 -1.345 -1.390; H 3.457 -1.685 -0.466; H 3.837 -2.112 -1.931; O 2.047 3.139 -1.625; H 2.037 3.053 -2.590; H 2.767 2.529 -1.314; O -1.071 1.230 -5.012; H -1.761 1.126 -5.684; H -1.535 1.590 -4.219"}, {"species": "[Sn(OH)₂(H₂O)]", "spin": "singlet", "coordination_number": 3, "shape": "distorted trigonal pyramidal", "bonds_to_the_centre": [{"donor": "OH", "B3LYP-D4_lengths_Å": [2.079, 2.082], "ωB97M-V_bond_orders": [0.64, 0.64]}, {"donor": "H₂O", "B3LYP-D4_lengths_Å": [2.437], "ωB97M-V_bond_orders": [0.26]}], "ωB97M-V_charges_e": {"Sn": 1.11, "OH, on average": -0.62, "H₂O": 0.14}, "most_positive_proton": {"on": "O", "ωB97M-V_charge_e": 0.431, "B3LYP-D4_bond_length_Å": 0.973}, "ωB97M-V_levels_eV": {"highest filled": -8.997, "lowest empty": 0.815}, "ωB97M-V_dipole_D": 7.6, "ωB97M-V_SMD_solvation_energy_kJ_per_mol": -107.4, "CCSD_T1_diagnostic": 0.0168, "B3LYP-D4_zero_point_energy_kJ_per_mol": 127.3, "symmetry_number": 1, "searched": {"relaxations by the learned potential": 264, "constitutions ranked by DFT": 8, "forms that DFT began to relax": 7}, "other_forms": [{"form": "[Sn(OH)₂(H₂O)₂]", "spin": "singlet", "shape": "seesaw", "donors": {"H₂O": 2, "OH": 2}, "free_energy_above_it_with_no_outer_waters_kJ_per_mol": {"ωB97M-V": 9.6, "PBE0-D3(BJ)": 10.9, "r²SCAN-D4": 8.7, "LC-ωPBE-D3(BJ)": 12.0}}, {"form": "[Sn(OH)₂]", "spin": "singlet", "shape": "bent", "donors": {"OH": 2}, "free_energy_above_it_with_no_outer_waters_kJ_per_mol": {"ωB97M-V": 12.7, "PBE0-D3(BJ)": 10.9, "r²SCAN-D4": 15.8, "LC-ωPBE-D3(BJ)": 11.4}}], "B3LYP-D4_harmonic_wavenumbers_cm⁻¹": "71 112 129 194 203 222 270 430 453 481 535 730 763 1573 3727 3790 3792 3807", "B3LYP-D4_atoms_Å": "Sn 0.000 0.000 0.000; O -0.146 1.246 -1.661; O 2.349 0.616 0.204; O -0.367 1.713 1.120; H -0.083 0.741 -2.487; H 2.517 1.529 -0.088; H -0.446 1.506 2.064; H 2.947 0.063 -0.327", "forms_compared_with_outer_waters": {"about": "Each is from its own search, and as DFT left it. Their free energies are by ωB97M-V and the learned potential's vibrations, and are unsure by about 10 kJ/mol. ", "forms": [{"form": "[Sn(OH)₂(H₂O)]", "spin": "singlet", "shape": "trigonal pyramidal", "donors": {"OH": 2, "H₂O": 1}, "free_energy_kJ_per_mol": 0}, {"form": "[Sn(OH)₂(H₂O)₂]", "spin": "singlet", "shape": "seesaw", "donors": {"H₂O": 2, "OH": 2}, "free_energy_kJ_per_mol": 5}]}, "its_clusters_with_outer_waters": [{"hydrogen_bonds_given_to_the_outer_waters": 3, "hydrogen_bonds_taken_from_them": 5, "ωB97M-V_charge_on_them_e": -0.17, "B3LYP-D4_bonds_to_the_centre_Å": {"OH": [2.102, 2.125], "H₂O": [2.325]}, "ωB97M-V_chemical_potential_less_that_with_no_outer_waters_kJ_per_mol": 2.8}, {"hydrogen_bonds_given_to_the_outer_waters": 3, "hydrogen_bonds_taken_from_them": 4, "ωB97M-V_charge_on_them_e": -0.07, "B3LYP-D4_bonds_to_the_centre_Å": {"OH": [2.099, 2.1], "H₂O": [2.325]}, "ωB97M-V_chemical_potential_less_that_with_no_outer_waters_kJ_per_mol": -0.3}], "the_first_cluster's_B3LYP-D4_atoms_Å": "Sn 0.000 0.000 0.000; O -0.225 1.582 -1.401; O 2.158 0.775 0.380; O -0.525 1.399 1.479; H -0.292 1.231 -2.303; H 2.214 1.685 -0.020; H -0.301 1.047 2.369; H 2.980 0.303 0.047; O 0.407 0.396 3.969; H 0.167 0.935 4.738; H 1.335 0.656 3.754; O 5.426 0.302 2.234; H 6.076 1.012 2.346; H 4.587 0.660 2.612; O 1.905 3.169 -0.882; H 1.539 3.579 -0.058; H 1.121 2.685 -1.254; O -1.475 5.395 0.631; H -1.761 4.714 -0.027; H -2.088 5.266 1.386; O -2.315 3.296 -0.987; H -2.733 2.887 -0.194; H -1.545 2.699 -1.172; O 4.493 2.432 -1.661; H 5.127 3.090 -1.337; H 3.611 2.767 -1.380; O 2.596 3.890 3.297; H 1.830 3.960 2.670; H 2.242 4.145 4.162; O 0.637 3.826 1.440; H -0.084 4.462 1.210; H 0.195 2.930 1.466; O 2.904 1.163 3.031; H 2.857 2.140 3.178; H 2.596 1.045 2.102; O -3.144 4.715 2.809; H -4.011 5.129 2.940; H -2.722 4.738 3.683; O -3.108 2.191 1.461; H -3.144 3.016 1.986; H -2.164 1.882 1.527; O 4.550 -0.051 -0.390; H 4.964 0.074 0.497; H 4.672 0.811 -0.854"}], "run_times": ["a search by a learned potential (OrbMol-v2, with a cheap continuum), with single points by B3LYP-D4 in C-PCM water in PySCF, 3 runs (3 to 15 atoms): 18 to 136 s each on 8 vCPUs (AMD EPYC).", "relaxation of the likeliest forms by B3LYP-D4 in C-PCM water, in PySCF, 2 runs (14 to 15 atoms): 78 to 237 s each on 8 vCPUs (AMD EPYC).", "a search by a learned potential (OrbMol-v2, with a cheap continuum), with single points and forces by B3LYP-D4 in C-PCM water in PySCF, 2 runs (14 to 15 atoms): 109 to 153 s each on 8 vCPUs (AMD EPYC).", "relaxation of the likeliest forms by B3LYP-D4 in C-PCM water, in PySCF, 2 runs (3 to 11 atoms): 17 to 286 s each on 4 vCPUs (AMD EPYC).", "vibrations by B3LYP-D4 in C-PCM water, in PySCF, 7 runs (2 to 12 atoms): 5 to 327 s each on 4 vCPUs (AMD EPYC).", "def2-TZVPD single points in PySCF, in four functionals in SMD water, and in ωB97M-V also in C-PCM and a vacuum, 10 runs (2 to 15 atoms): 5 to 230 s each on 4 vCPUs (AMD EPYC, Intel Xeon).", "vibrations by B3LYP-D4 in C-PCM water, in PySCF (15 atoms): 179 s on 16 vCPUs (Intel Xeon).", "a search of outer waters by a learned potential (OrbMol-v2, with a cheap continuum), 7 runs (44 to 51 atoms): 441 to 860 s each on 32 vCPUs (AMD EPYC, Intel Xeon).", "relaxation with outer waters by B3LYP-D4 in C-PCM water, in PySCF, 7 runs (44 to 51 atoms): 470 to 787 s each on 16 vCPUs (AMD EPYC).", "vibrations with outer waters by B3LYP-D4 in C-PCM water, in PySCF, 8 runs (44 to 51 atoms): 1,308 to 1,771 s each on 32 vCPUs (AMD EPYC, Intel Xeon).", "def2-TZVPD single points in PySCF, in three functionals in SMD water, 7 runs (44 to 51 atoms): 477 to 1,234 s each on 16 vCPUs (AMD EPYC, Intel Xeon).", "a search for forms with more bound waters by a learned potential (OrbMol-v2, with a cheap continuum), with single points by B3LYP-D4 in C-PCM water in PySCF (14 atoms): 38 s on 8 vCPUs (AMD EPYC).", "relaxation by B3LYP-D4 in C-PCM water, in PySCF (2 atoms): 17 s on 4 vCPUs (AMD EPYC)."]}